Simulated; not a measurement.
{"material": "I4/mcm Zr₂Si(101) on P6₃/mmc Pt₂B(0001)", "family": "joints between two conductors", "design": {"substrate": "Pt2B", "film": "Zr2Si", "fit": 1}, "method": "One abrupt interface between two stoichiometric slabs in vacuum, at 0 K, with the film strained to the substrate. Indices are on the axes of each space group's standard setting. Each crystal was relaxed beforehand in r²SCAN+rVV10 in VASP. The learned potential PET-MAD ranked its faces and endings, and with D3 chose the arrangement, and but for magnetic metals and some other magnets set the film's thinning and inner displacements and each slab's far face, which DFT holds as they are. r²SCAN+rVV10 in our DFT code (PAW, 480 eV, dipole correction) relaxed up to 6 Å on each side of the interface, and the same atoms of each slab alone, for up to three pairs of endings. The values are those of the pair with the highest work of separation less the cost of its two cuts, which is the potential's less what the bare slabs gain in DFT.", "check_against_measurements": {"summary": "The works were compared with published values for 30 pairs. The 6 pairs of solid elements, whose values rest on estimated surface energies, were 0.27 J/m² off (root mean square), but the 24 of a metal on a carbide, nitride or boride, mostly measured as liquid drops and then raised by 28% (the median by which the solid metals' calculated surface energies exceed their liquids' measured surface tensions), were 1.3 J/m² too high on average, and their differences hardly beat predicting none (1.15 against 1.26 J/m²). The work functions of 41 faces, nearly all of elements, were 0.31 eV off, and 0.11 eV too low on average. Works between other compounds, and the distance, are unchecked. About a fifth of the library was added after this comparison: most of its magnets, ordered alloys and semimetals, every crystal of over 24 atoms, and those with Pr, Nd or a noble gas.", "properties": {"work of separation": {"bar": "missed, with an error in a change of 1.18 J/m², against a bar of 0.45 and 1.44 for predicting no change", "least_change_taken_as_resolved": "1.45 J/m²"}, "contact potential": {"bar": "missed, with an error in a change of 0.41 eV, against a bar of 0.30 and 0.82 for predicting no change", "least_change_taken_as_resolved": "0.45 eV"}}}, "warnings": ["Nothing tests how far the two crystals would react in time, or whether this interface could be grown. Other faces, endings or oxygen contents can give very different values."], "caution": "Some of these results are doubtful; see the notes after them.", "substrate": {"formula": "Pt2B", "space_group": "P6_3/mmc", "lattice_lengths_A": [2.923, 2.923, 10.326], "face": "(0001)", "cells_in_the_ending": 1, "outer_planes_before_relaxing": "Pt, B at 1.4 Å, Pt at 2.8 Å", "on_the_relaxed_bare_face": "each element's outermost atom lies at a depth of 0.0 Å for Pt and 1.4 Å for B", "bare_work_function_eV": 5.43}, "film": {"formula": "Zr2Si", "space_group": "I4/mcm", "lattice_lengths_A": [6.619, 6.619, 5.284], "face": "(101)", "cells_in_the_ending": 1, "outer_planes_before_relaxing": "Zr, Si at 0.4 Å, Zr at 0.8 Å, Zr at 2.1 Å", "on_the_relaxed_bare_face": "each element's outermost atom lies at a depth of 0.0 Å for Zr and 0.2 Å for Si", "note": "The lattice lengths are the unstrained crystal's, and the bare levels the strained film's.", "bare_work_function_eV": 3.33}, "fit": "5 cells of Zr₂Si(101) on 18 of Pt₂B(0001), with [1-3-1] along [7-5-20], in 133.2 Å² and 252 atoms; the film is strained by −1.4% and −3.6% in the plane and +1.2% along its normal", "values": {"work_of_separation_J_per_m2": 4.2, "shortest_distance_across_A": 2.39, "contact_potential_eV": -2.09}, "standard_errors": {}, "definitions": {"work_of_separation_J_per_m2": "The energy to part the interface into two relaxed slabs, with the film still strained.", "shortest_distance_across_A": "The shortest distance between an atom of the substrate and one of the film.", "contact_potential_eV": "The film's work function less the substrate's, on the bare faces that join."}, "search": ["the learned potential PET-MAD, with D3's dispersion, relaxed 32 placings, and has a work of separation of 4.18 J/m² for this one", "Pt₂B ends, before relaxing and in one cell of its face, in Pt, B at 1.4 Å, Pt at 2.8 Å", "Zr₂Si ends, before relaxing and in one cell of its face, in Zr, Si at 0.4 Å, Zr at 0.8 Å, Zr at 2.1 Å"], "other_endings": [], "bonding": "shortest distance across 2.39 Å (Si–Pt, the film's atom first); contacts within 1.17 times their covalent radii and 0.7 Å of both atoms' shortest: Si–Pt 7.5 per nm² at 2.39–2.87 Å, Zr–Pt 29.3 per nm² at 2.57–3.41 Å", "structure": {"cell_A": [[-2.923, 10.127, 0.0], [-11.693, -5.063, 0.0], [0.0, 0.0, 40.32]], "symbols": "Pt B Pt Pt B Pt Pt B Pt Pt B Pt Pt B Pt Pt B Pt Pt B Pt Pt B Pt Pt B Pt Pt B Pt Pt B Pt Pt B Pt Pt B Pt Pt B Pt Pt B Pt Pt B Pt Pt B Pt Pt B Pt Pt B Pt Pt B Pt Pt B Pt Pt B Pt Pt B Pt Pt B Pt Pt B Pt Pt B Pt Pt B Pt Pt B Pt Pt B Pt Pt B Pt Pt B Pt Pt B Pt Pt B Pt Pt B Pt Pt B Pt Pt B Pt Pt B Pt Pt B Pt Pt B Pt Pt B Pt Pt B Pt Pt B Pt Pt B Pt Pt B Pt Pt B Pt Pt B Pt Pt B Pt Pt B Pt Pt B Pt Pt B Pt Pt B Pt Pt B Pt Pt B Pt Pt B Pt Zr Si Zr Zr Si Zr Zr Si Zr Zr Si Zr Zr Si Zr Zr Si Zr Zr Si Zr Zr Si Zr Zr Si Zr Zr Si Zr Zr Si Zr Zr Si Zr Zr Si Zr Zr Si Zr Zr Si Zr Zr Si Zr Zr Si Zr Zr Si Zr Zr Si Zr Zr Si Zr Zr Si Zr Zr Si Zr Zr Si Zr Zr Si Zr Zr Si Zr Zr Si Zr Zr Si Zr Zr Si Zr Zr Si Zr Zr Si Zr", "substrate_atoms": 162, "positions_from_the_learned_potential_A": [[-10.23, -0.85, 7.05], [-8.76, -1.69, 8.39], [-10.23, -0.84, 9.84], [-8.77, -1.69, 12.22], [-10.23, -0.84, 13.6], [-8.77, -1.69, 14.99], [-10.21, -0.82, 17.54], [-8.71, -1.62, 18.67], [-9.65, -1.48, 21.61], [-11.69, 1.68, 7.05], [-10.23, 0.84, 8.39], [-11.69, 1.69, 9.84], [-10.23, 0.84, 12.22], [-11.69, 1.69, 13.6], [-10.23, 0.84, 14.99], [-11.76, 1.7, 17.37], [-10.3, 0.88, 18.67], [-11.73, 1.72, 20.21], [-13.15, 4.21, 7.05], [-11.69, 3.37, 8.39], [-13.15, 4.22, 9.84], [-11.69, 3.38, 12.22], [-13.15, 4.22, 13.6], [-11.69, 3.38, 14.99], [-13.18, 4.22, 17.63], [-11.75, 3.36, 18.82], [-13.61, 3.51, 21.6], [-7.31, -0.85, 7.05], [-5.84, -1.69, 8.39], [-7.3, -0.84, 9.84], [-5.85, -1.69, 12.22], [-7.31, -0.84, 13.6], [-5.85, -1.69, 14.99], [-7.25, -0.79, 17.33], [-5.81, -1.71, 18.72], [-7.3, -0.81, 20.1], [-8.77, 1.68, 7.05], [-7.3, 0.84, 8.39], [-8.77, 1.69, 9.84], [-7.31, 0.84, 12.22], [-8.77, 1.69, 13.6], [-7.31, 0.84, 14.99], [-8.79, 1.71, 17.23], [-7.33, 0.9, 18.71], [-8.87, 1.7, 19.92], [-10.23, 4.21, 7.05], [-8.76, 3.37, 8.39], [-10.23, 4.22, 9.84], [-8.77, 3.38, 12.22], [-10.23, 4.22, 13.6], [-8.77, 3.38, 14.99], [-10.26, 4.17, 17.39], [-8.81, 3.45, 18.74], [-10.38, 4.21, 20.24], [-8.77, -3.38, 7.05], [-10.23, 5.91, 8.39], [-8.77, -3.37, 9.84], [-10.23, 5.91, 12.22], [-8.77, -3.38, 13.6], [-10.23, 5.91, 14.99], [-8.71, -3.34, 17.25], [-10.2, 5.87, 18.62], [-8.64, -3.33, 19.96], [-5.84, 1.68, 7.05], [-4.38, 0.84, 8.39], [-5.84, 1.69, 9.84], [-4.38, 0.84, 12.22], [-5.85, 1.69, 13.6], [-4.38, 0.84, 14.99], [-5.82, 1.69, 17.46], [-4.26, 0.91, 18.73], [-5.73, 1.57, 20.3], [-7.31, 4.21, 7.05], [-5.84, 3.37, 8.39], [-7.3, 4.22, 9.84], [-5.85, 3.38, 12.22], [-7.31, 4.22, 13.6], [-5.85, 3.38, 14.99], [-7.3, 4.17, 17.38], [-5.81, 3.32, 18.88], [-7.29, 4.11, 20.18], [-8.77, 6.75, 7.05], [-7.3, 5.91, 8.39], [-8.77, 6.75, 9.84], [-7.31, 5.91, 12.22], [-8.77, 6.75, 13.6], [-7.31, 5.91, 14.99], [-8.74, 6.73, 17.33], [-7.32, 5.82, 18.71], [-8.79, 6.78, 20.1], [-2.92, 1.68, 7.05], [-1.46, 0.84, 8.39], [-2.92, 1.69, 9.84], [-1.46, 0.84, 12.22], [-2.92, 1.69, 13.6], [-1.46, 0.84, 14.99], [-2.87, 1.73, 17.23], [-1.37, 0.85, 18.66], [-2.75, 1.78, 19.92], [-4.38, 4.21, 7.05], [-2.92, 3.37, 8.39], [-4.38, 4.22, 9.84], [-2.92, 3.38, 12.22], [-4.38, 4.22, 13.6], [-2.92, 3.38, 14.99], [-4.4, 4.15, 17.44], [-2.89, 3.55, 18.79], [-4.42, 4.15, 20.37], [-5.84, 6.75, 7.05], [-4.38, 5.91, 8.39], [-5.84, 6.75, 9.84], [-4.38, 5.91, 12.22], [-5.85, 6.75, 13.6], [-4.38, 5.91, 14.99], [-5.88, 6.74, 17.31], [-4.47, 5.84, 18.65], [-5.86, 6.75, 20.04], [-4.38, -0.85, 7.05], [-5.84, 8.44, 8.39], [-4.38, -0.84, 9.84], [-5.85, 8.44, 12.22], [-4.38, -0.84, 13.6], [-5.85, 8.44, 14.99], [-4.36, -0.8, 17.59], [-5.86, 8.45, 18.76], [-4.28, -1.52, 21.57], [-11.69, -3.38, 7.05], [-10.23, -4.22, 8.39], [-11.69, -3.37, 9.84], [-10.23, -4.22, 12.22], [-11.69, -3.38, 13.6], [-10.23, -4.22, 14.99], [-11.63, -3.37, 17.36], [-10.13, -4.18, 18.72], [-11.56, -3.32, 20.18], [-1.46, 4.21, 7.05], [-11.69, -1.69, 8.39], [-1.46, 4.22, 9.84], [-11.69, -1.69, 12.22], [-1.46, 4.22, 13.6], [-11.69, -1.69, 14.99], [-1.44, 4.22, 17.35], [-11.59, -1.7, 18.78], [-1.33, 4.23, 20.12], [-2.92, 6.75, 7.05], [-13.15, 0.84, 8.39], [-2.92, 6.75, 9.84], [-13.15, 0.84, 12.22], [-2.92, 6.75, 13.6], [-13.15, 0.84, 14.99], [-2.98, 6.72, 17.28], [-13.2, 0.85, 18.7], [-3.05, 6.7, 20.0], [-4.38, 9.28, 7.05], [-2.92, 8.44, 8.39], [-4.38, 9.29, 9.84], [-2.92, 8.44, 12.22], [-4.38, 9.28, 13.6], [-2.92, 8.44, 14.99], [-4.39, 9.29, 17.37], [-2.97, 8.41, 18.74], [-4.45, 9.29, 20.18], [-12.58, 4.4, 33.27], [-4.69, 5.1, 33.06], [-3.44, 7.47, 32.56], [-12.56, 1.8, 31.34], [-11.22, 4.14, 30.91], [-3.33, 4.9, 30.55], [-3.41, 7.47, 29.22], [-12.48, 3.15, 28.84], [-12.31, 0.44, 28.45], [-3.39, 4.87, 27.15], [-13.73, 2.15, 26.76], [-11.12, 2.92, 26.37], [-12.34, 0.39, 25.03], [-3.31, 6.25, 24.7], [-13.67, 3.55, 24.36], [-11.09, 2.9, 22.8], [-4.52, 5.21, 22.62], [-1.93, 5.88, 22.34], [-7.32, 4.4, 33.27], [-11.13, 0.03, 33.06], [-9.87, 2.41, 32.56], [-7.3, 1.8, 31.34], [-5.95, 4.14, 30.91], [-9.76, -0.16, 30.55], [-9.84, 2.41, 29.22], [-7.22, 3.15, 28.84], [-7.05, 0.44, 28.45], [-9.82, -0.18, 27.15], [-8.46, 2.16, 26.75], [-5.85, 2.91, 26.38], [-7.08, 0.4, 25.02], [-9.74, 1.21, 24.66], [-8.38, 3.55, 24.34], [-5.82, 2.9, 22.83], [-11.0, 0.26, 22.54], [-8.32, 0.91, 22.33], [-2.06, 4.4, 33.27], [-5.86, 0.03, 33.06], [-4.61, 2.41, 32.56], [-2.04, 1.8, 31.34], [-12.38, -0.92, 30.91], [-4.5, -0.16, 30.55], [-4.58, 2.41, 29.22], [-1.96, 3.15, 28.84], [-1.79, 0.44, 28.45], [-4.56, -0.19, 27.14], [-3.2, 2.14, 26.75], [-12.28, -2.15, 26.38], [-1.8, 0.39, 25.0], [-4.47, 1.2, 24.67], [-3.1, 3.52, 24.35], [-12.24, -2.15, 22.79], [-5.75, 0.2, 22.49], [-3.14, 0.9, 22.3], [-8.49, -0.66, 33.27], [-0.6, 0.03, 33.06], [-11.04, -2.66, 32.56], [-8.47, -3.26, 31.34], [-7.12, -0.92, 30.91], [-13.85, 4.9, 30.55], [-11.01, -2.66, 29.22], [-8.39, -1.91, 28.84], [-11.15, 5.5, 28.45], [-13.91, 4.88, 27.15], [-9.63, -2.91, 26.76], [-7.02, -2.13, 26.37], [-11.17, 5.47, 25.04], [-10.89, -3.86, 24.68], [-9.55, -1.52, 24.36], [-7.0, -2.21, 22.66], [-0.5, 0.2, 22.43], [-12.47, 5.91, 22.29], [-3.23, -0.66, 33.27], [-9.96, 5.1, 33.06], [-8.7, 7.47, 32.56], [-6.13, 6.86, 31.34], [-4.78, 9.21, 30.91], [-8.59, 4.9, 30.55], [-8.67, 7.47, 29.22], [-6.05, 8.22, 28.84], [-5.88, 5.5, 28.45], [-8.65, 4.88, 27.15], [-7.3, 7.22, 26.75], [-4.69, 7.99, 26.37], [-5.92, 5.45, 25.05], [-8.57, 6.27, 24.69], [-4.3, -1.53, 24.34], [-4.63, 7.9, 22.69], [-9.8, 5.21, 22.54], [-7.21, 5.91, 22.34]], "relaxed_positions_A": [[-10.23, -0.85, 7.05], [-8.76, -1.69, 8.39], [-10.23, -0.84, 9.84], [-8.77, -1.69, 12.22], [-10.23, -0.84, 13.6], [-8.77, -1.69, 14.99], [-10.2, -0.79, 17.58], [-8.7, -1.6, 18.69], [-9.7, -1.51, 21.61], [-11.69, 1.68, 7.05], [-10.23, 0.84, 8.39], [-11.69, 1.69, 9.84], [-10.23, 0.84, 12.22], [-11.69, 1.69, 13.6], [-10.23, 0.84, 14.99], [-11.75, 1.69, 17.38], [-10.29, 0.9, 18.7], [-11.74, 1.74, 20.23], [-13.15, 4.21, 7.05], [-11.69, 3.37, 8.39], [-13.15, 4.22, 9.84], [-11.69, 3.38, 12.22], [-13.15, 4.22, 13.6], [-11.69, 3.38, 14.99], [-13.15, 4.25, 17.62], [-11.75, 3.39, 18.82], [-13.66, 3.47, 21.63], [-7.31, -0.85, 7.05], [-5.84, -1.69, 8.39], [-7.3, -0.84, 9.84], [-5.85, -1.69, 12.22], [-7.31, -0.84, 13.6], [-5.85, -1.69, 14.99], [-7.23, -0.77, 17.36], [-5.79, -1.69, 18.68], [-7.3, -0.76, 20.13], [-8.77, 1.68, 7.05], [-7.3, 0.84, 8.39], [-8.77, 1.69, 9.84], [-7.31, 0.84, 12.22], [-8.77, 1.69, 13.6], [-7.31, 0.84, 14.99], [-8.78, 1.72, 17.24], [-7.33, 0.92, 18.69], [-8.86, 1.75, 19.93], [-10.23, 4.21, 7.05], [-8.76, 3.37, 8.39], [-10.23, 4.22, 9.84], [-8.77, 3.38, 12.22], [-10.23, 4.22, 13.6], [-8.77, 3.38, 14.99], [-10.26, 4.16, 17.43], [-8.77, 3.46, 18.69], [-10.37, 4.24, 20.27], [-8.77, -3.38, 7.05], [-10.23, 5.91, 8.39], [-8.77, -3.37, 9.84], [-10.23, 5.91, 12.22], [-8.77, -3.38, 13.6], [-10.23, 5.91, 14.99], [-8.67, -3.29, 17.28], [-10.18, 5.87, 18.6], [-8.59, -3.31, 19.99], [-5.84, 1.68, 7.05], [-4.38, 0.84, 8.39], [-5.84, 1.69, 9.84], [-4.38, 0.84, 12.22], [-5.85, 1.69, 13.6], [-4.38, 0.84, 14.99], [-5.8, 1.7, 17.49], [-4.23, 0.95, 18.77], [-5.71, 1.56, 20.33], [-7.31, 4.21, 7.05], [-5.84, 3.37, 8.39], [-7.3, 4.22, 9.84], [-5.85, 3.38, 12.22], [-7.31, 4.22, 13.6], [-5.85, 3.38, 14.99], [-7.26, 4.16, 17.39], [-5.79, 3.35, 18.86], [-7.28, 4.13, 20.17], [-8.77, 6.75, 7.05], [-7.3, 5.91, 8.39], [-8.77, 6.75, 9.84], [-7.31, 5.91, 12.22], [-8.77, 6.75, 13.6], [-7.31, 5.91, 14.99], [-8.73, 6.73, 17.31], [-7.3, 5.85, 18.68], [-8.76, 6.79, 20.06], [-2.92, 1.68, 7.05], [-1.46, 0.84, 8.39], [-2.92, 1.69, 9.84], [-1.46, 0.84, 12.22], [-2.92, 1.69, 13.6], [-1.46, 0.84, 14.99], [-2.82, 1.77, 17.27], [-1.37, 0.86, 18.64], [-2.7, 1.82, 19.99], [-4.38, 4.21, 7.05], [-2.92, 3.37, 8.39], [-4.38, 4.22, 9.84], [-2.92, 3.38, 12.22], [-4.38, 4.22, 13.6], [-2.92, 3.38, 14.99], [-4.38, 4.18, 17.46], [-2.89, 3.53, 18.77], [-4.43, 4.21, 20.36], [-5.84, 6.75, 7.05], [-4.38, 5.91, 8.39], [-5.84, 6.75, 9.84], [-4.38, 5.91, 12.22], [-5.85, 6.75, 13.6], [-4.38, 5.91, 14.99], [-5.88, 6.78, 17.35], [-4.46, 5.88, 18.64], [-5.85, 6.83, 20.08], [-4.38, -0.85, 7.05], [-5.84, 8.44, 8.39], [-4.38, -0.84, 9.84], [-5.85, 8.44, 12.22], [-4.38, -0.84, 13.6], [-5.85, 8.44, 14.99], [-4.35, -0.73, 17.61], [-5.85, 8.49, 18.74], [-4.38, -1.57, 21.61], [-11.69, -3.38, 7.05], [-10.23, -4.22, 8.39], [-11.69, -3.37, 9.84], [-10.23, -4.22, 12.22], [-11.69, -3.38, 13.6], [-10.23, -4.22, 14.99], [-11.6, -3.36, 17.37], [-10.09, -4.16, 18.7], [-11.53, -3.36, 20.18], [-1.46, 4.21, 7.05], [-11.69, -1.69, 8.39], [-1.46, 4.22, 9.84], [-11.69, -1.69, 12.22], [-1.46, 4.22, 13.6], [-11.69, -1.69, 14.99], [-1.41, 4.21, 17.38], [-11.57, -1.68, 18.78], [-1.31, 4.24, 20.15], [-2.92, 6.75, 7.05], [-13.15, 0.84, 8.39], [-2.92, 6.75, 9.84], [-13.15, 0.84, 12.22], [-2.92, 6.75, 13.6], [-13.15, 0.84, 14.99], [-2.99, 6.73, 17.26], [-13.21, 0.86, 18.66], [-3.04, 6.74, 19.95], [-4.38, 9.28, 7.05], [-2.92, 8.44, 8.39], [-4.38, 9.29, 9.84], [-2.92, 8.44, 12.22], [-4.38, 9.28, 13.6], [-2.92, 8.44, 14.99], [-4.38, 9.31, 17.37], [-2.94, 8.43, 18.68], [-4.42, 9.33, 20.15], [-12.59, 4.38, 33.28], [-4.7, 5.08, 33.07], [-3.45, 7.45, 32.57], [-12.57, 1.78, 31.35], [-11.23, 4.12, 30.93], [-3.34, 4.89, 30.57], [-3.42, 7.45, 29.23], [-12.49, 3.14, 28.86], [-12.32, 0.42, 28.47], [-3.4, 4.84, 27.15], [-13.76, 2.13, 26.77], [-11.14, 2.89, 26.38], [-12.38, 0.37, 25.04], [-3.34, 6.22, 24.69], [-13.69, 3.51, 24.37], [-11.13, 2.85, 22.85], [-4.57, 5.16, 22.64], [-2.0, 5.87, 22.31], [-7.33, 4.38, 33.28], [-11.14, 0.02, 33.07], [-9.88, 2.39, 32.57], [-7.31, 1.78, 31.35], [-5.96, 4.12, 30.93], [-9.77, -0.18, 30.57], [-9.85, 2.39, 29.23], [-7.23, 3.14, 28.86], [-7.06, 0.42, 28.47], [-9.84, -0.21, 27.16], [-8.49, 2.13, 26.76], [-5.87, 2.89, 26.39], [-7.11, 0.38, 25.02], [-9.78, 1.17, 24.7], [-8.39, 3.5, 24.35], [-5.84, 2.85, 22.88], [-11.07, 0.21, 22.54], [-8.42, 0.9, 22.32], [-2.07, 4.38, 33.28], [-5.87, 0.02, 33.07], [-4.62, 2.39, 32.57], [-2.05, 1.78, 31.35], [-12.4, -0.94, 30.93], [-4.51, -0.18, 30.57], [-4.59, 2.39, 29.23], [-1.97, 3.14, 28.86], [-1.8, 0.42, 28.47], [-4.58, -0.22, 27.15], [-3.22, 2.12, 26.75], [-12.3, -2.17, 26.38], [-1.84, 0.37, 25.0], [-4.51, 1.16, 24.71], [-3.14, 3.48, 24.36], [-12.28, -2.2, 22.78], [-5.86, 0.15, 22.45], [-3.24, 0.83, 22.31], [-8.5, -0.68, 33.28], [-0.61, 0.02, 33.07], [-11.05, -2.68, 32.57], [-8.48, -3.28, 31.35], [-7.13, -0.94, 30.93], [-13.86, 4.89, 30.57], [-11.02, -2.68, 29.23], [-8.4, -1.93, 28.86], [-11.16, 5.48, 28.47], [-13.94, 4.85, 27.15], [-9.66, -2.93, 26.76], [-7.05, -2.16, 26.38], [-11.22, 5.45, 25.04], [-10.93, -3.88, 24.68], [-9.57, -1.55, 24.36], [-7.06, -2.26, 22.67], [-0.58, 0.17, 22.4], [-12.52, 5.85, 22.28], [-3.24, -0.68, 33.28], [-9.97, 5.08, 33.07], [-8.71, 7.45, 32.57], [-6.14, 6.84, 31.35], [-4.79, 9.19, 30.93], [-8.6, 4.89, 30.57], [-8.68, 7.45, 29.23], [-6.06, 8.2, 28.86], [-5.89, 5.48, 28.47], [-8.67, 4.85, 27.14], [-7.33, 7.2, 26.76], [-4.71, 7.96, 26.38], [-5.96, 5.44, 25.06], [-8.61, 6.24, 24.68], [-4.32, -1.56, 24.35], [-4.69, 7.88, 22.71], [-9.84, 5.13, 22.57], [-7.25, 5.87, 22.31]], "largest_force_eV_per_A": 0.044}, "notes_on_the_results": {"warnings": ["The joined cell has rearranged, moving an atom of Pt in Pt₂B by 1.7 Å, and another search could end elsewhere.", "The crystals have begun to react or mix, and the values include that. These atoms have lost at least half of their shortest bonds to their own crystal, and are bonded to the other: 3 Pt of Pt₂B (from B to Si)."]}, "run_times": ["structure search with the learned potential PET-MAD and D3 (252 atoms): 441 s on 16 vCPUs (AMD EPYC).", "r²SCAN+rVV10 relaxation of a slab in our DFT code, 3 runs (90 to 252 atoms): 70 to 1,476 s each on 16 vCPUs (AMD EPYC, Intel Xeon).", "r²SCAN+rVV10 single point of a slab in our DFT code (252 atoms): 563 s on 60 vCPUs (AMD EPYC).", "r²SCAN+rVV10 single point of a slab in our DFT code, 2 runs (90 to 162 atoms): 145 to 570 s each on 16 vCPUs (AMD EPYC, Intel Xeon)."]}